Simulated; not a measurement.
{"formula": "Lu2MoO6", "space_group": "I-42m", "property": "Raman spectrum", "method": {"name": "harmonic modes at Γ, from force constants, Born charges and Raman tensors by perturbation theory in r²SCAN, with Placzek's formula for a powder's areas at 532 nm and 300 K, off resonance", "program": "The DFT code, with our own scripts for the modes, their symmetries and their areas", "known_error": "In our tests on 40 insulators, half of 110 measured Raman lines were met within 1.4%, and nine in ten within 7%; the line of largest area was the one that is measured strongest in 8 of 10 crystals (whose spectra we took from memory), and no efficiency was set against a measured one."}, "notes": ["Strongest means of largest area. Widths aren't calculated, and a narrow line may stand taller.", "Only a few kinds of bond are examined in naming a mode's motion, so it may also stretch others.", "Stability away from Γ wasn't calculated.", "The remaining notes are on the crystal's structure and ground state.", "In a wide-gap oxide of Ti, V, Nb, Ta, Mo or W, the gap in r²SCAN is typically 0 to 15% below the measured edge of absorption, by our tests."], "structure": {"cell": {"a": 4.007, "c": 15.108}, "sites": [["Lu", "4e", 0, 0, 0.3144], ["Mo", "2a", 0, 0, 0], ["O", "4d", 0, 0.5, 0.25], ["O", "8i", 0.2458, 0.2458, 0.0718]], "relaxed_in": "r²SCAN", "starting_structure": "a calculated one from the Alexandria database"}, "values": {"lines_allowed_by_symmetry": 16, "strongest_line_cm-1": 961, "strongest_line_percent_of_area": 50, "strongest_line_efficiency_1e-9_per_cm_per_sr": 460, "total_efficiency_1e-9_per_cm_per_sr": 930, "lines": [{"frequency_cm-1": 73, "symmetry": "E", "area_percent_of_strongest": "<1", "kinetic_energy_and_motion": "O 43%, Mo 29%, Lu 28%; shifts MoO₄ groups"}, {"frequency_cm-1": 133, "symmetry": "E", "area_percent_of_strongest": "<1", "kinetic_energy_and_motion": "Lu 93%"}, {"frequency_cm-1": 171, "symmetry": "E", "area_percent_of_strongest": 5, "kinetic_energy_and_motion": "O 97%; turns MoO₄ groups"}, {"frequency_cm-1": 186, "symmetry": "A1", "area_percent_of_strongest": 4, "kinetic_energy_and_motion": "Lu 98%"}, {"frequency_cm-1": 201, "symmetry": "B2", "area_percent_of_strongest": "<1", "kinetic_energy_and_motion": "Mo 37%, O 32%, Lu 31%; shifts MoO₄ groups"}, {"frequency_cm-1": 245, "symmetry": "E", "area_percent_of_strongest": 21, "kinetic_energy_and_motion": "O 65%, Mo 33%; bends MoO₄ groups"}, {"frequency_cm-1": 317, "symmetry": "B2", "area_percent_of_strongest": 3, "kinetic_energy_and_motion": "O 75%, Mo 25%; bends MoO₄ groups"}, {"frequency_cm-1": 333, "symmetry": "B1", "area_percent_of_strongest": 18, "kinetic_energy_and_motion": "O 100%"}, {"frequency_cm-1": 357, "symmetry": "E", "area_percent_of_strongest": "<1", "kinetic_energy_and_motion": "O 91%; stretches Lu–O"}, {"frequency_cm-1": 382, "symmetry": "A1", "area_percent_of_strongest": 16, "kinetic_energy_and_motion": "O 98%; bends MoO₄ groups"}, {"frequency_cm-1": 391, "symmetry": "B1", "area_percent_of_strongest": 6, "kinetic_energy_and_motion": "O 100%; bends MoO₄ groups"}, {"frequency_cm-1": 446, "symmetry": "B2", "area_percent_of_strongest": "<1", "kinetic_energy_and_motion": "O 95%; stretches Lu–O"}, {"frequency_cm-1": 511, "symmetry": "E", "area_percent_of_strongest": 11, "kinetic_energy_and_motion": "O 100%; stretches Lu–O"}, {"frequency_cm-1": 801, "symmetry": "E", "area_percent_of_strongest": 13, "kinetic_energy_and_motion": "O 81%, Mo 19%; stretches Mo–O antisymmetrically"}, {"frequency_cm-1": 905, "symmetry": "B2", "area_percent_of_strongest": 2, "kinetic_energy_and_motion": "O 80%, Mo 20%; stretches Mo–O antisymmetrically"}, {"frequency_cm-1": 961, "symmetry": "A1", "area_percent_of_strongest": 100, "kinetic_energy_and_motion": "O 100%; stretches Mo–O symmetrically"}], "optical_modes_by_where_symmetry_allows_them": {"Raman": "3A1 + 2B1", "Raman and infrared": "4B2 + 7E", "neither Raman nor infrared": "A2"}, "mean_electronic_permittivity": 4.0}, "ground_state": {"method": "r²SCAN", "program": "dft", "energy_above_hull_meV_per_atom": 63, "magnetic_order": "none"}, "notes_on_the_results": {"notes": ["In the vibration at 961 cm⁻¹, with the largest move of an atom taken as 0.1 Å, the first-order changes of length include +0.10 Å for Mo–O (1.77 Å long) and −0.10 to 0.00 Å for Lu–O (2.23 to 2.24 Å long).", "For the three strongest lines, the sites with at least 15% of the kinetic energy are: O2 (100%) in the A1 line at 961 cm⁻¹; O2 (65%) and Mo (33%) in the E line at 245 cm⁻¹; O1 (70%) and O2 (30%) in the B1 line at 333 cm⁻¹. An element's sites are numbered in the structure's order.", "Polar modes are given at their transverse frequencies, with only the Raman area that is scattered within about 15 cm⁻¹ of those. Their longitudinal and oblique waves scatter at other frequencies, up to 987 cm⁻¹, and are left out of the lines, the total and the shares.", "The remaining notes are on the crystal's structure and ground state.", "The crystal lies 63 meV per atom above another structure of this formula, one from the Materials Project in space group C2/c."]}, "run_times": {"this_property": ["r²SCAN DFPT Γ-point phonons, permittivity and Born charges with their ground state (9 atoms, 64 k-points, further k-points of its own for the field's response): 47 s on 4 vCPUs (AMD EPYC).", "r²SCAN DFPT Raman tensors and χ⁽²⁾ with their ground state (9 atoms, 4×4×4 k-mesh, 5×5×5 k-mesh for the density and further k-points of its own for the field's response): 25 s on 16 vCPUs (AMD EPYC).", "Together these used 9.8 vCPU-minutes."]}}